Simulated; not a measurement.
{"title": "I₂ breaking the last Ge–Si back bond of (*Si)GeI₃, on Si(111), with one H on each top Si atom", "sort": "cleavage of the last back bond", "process": "chemical etching, by neutral molecules or atoms in a vacuum, with no ions, light or solvent", "equation": "(*Si)GeI₃ + I₂(g) → *SiI + GeI₄(g)", "notation": "A star marks an atom that is bound to the rest of the solid, a dot a dangling bond, and (g) one molecule or atom in the gas.", "surface": "Si(111), with one H on each top Si atom. In place of one H, a further Ge atom with I, I and I was bound to the surface.", "molecules": ["I₂, iodine"], "series": [{"series": "A molecule breaks one of a surface atom's bonds (the proton's relay: none; the surface: Si(111), with one H on each top Si atom; the site: 1; the bond: to *Si (a back bond); the atom's end groups: I₃; the atom's bonds to the solid: 1; the added atom: Ge)", "what_changes": "the etchant", "here": "I₂"}, {"series": "A molecule breaks one of a surface atom's bonds (the etchant: X₂; the proton's relay: none; the surface: Si(111), with one H on each top Si atom; the site: 1; the bond: to *Si (a back bond); the atom's end groups: X₃; the atom's bonds to the solid: 1; the added atom: Ge)", "what_changes": "the halogen X", "here": "I"}], "method": {"slab": "The slab was cut from the bulk crystal, with 3 bilayers and an H-capped back. The lowest bilayer and its H are held. For this record DFT relaxed all but the 27 held atoms of the slab's 75 (GeSi₅₄H₁₇I₃), in a periodic cell of 11.53 by 11.53 Å at 120° (1.15 nm²) that is 30 Å high.", "dft": "Plane-wave PAW DFT in our DFT code, with a cutoff of 510 eV (around which the plane waves fade out), a 2×2 mesh of k-points shifted from Γ by 0.5 and 0.5 of a step, Gaussian smearing of 0.01 eV and a dipole correction. Each gas is one molecule in a box, at the same cutoff. Structures were converged on r²SCAN+rVV10's own forces, to 0.03 eV/Å unless a doubt says otherwise, by our optimiser, in which a learned potential only chooses the next point. Each energy is then a single point with a search for lower electronic states, magnetic ones included. The values in HSE06-D3(BJ), rev-vdW-DF2, RPBE and ωB97M-V are such single points on r²SCAN+rVV10's structures, and not those methods' own minima or saddles. RPBE has no dispersion term, so can put a state that dispersion binds, as it does a large adsorbed molecule, far too high. VASP 6.6.1 repeated r²SCAN+rVV10's single points, with its own PAW datasets and a cutoff of 600 eV.", "search": "Paths were searched with the potential PET-MAD (PET-MAD-S 1.6, learned from r²SCAN without spin), with D3(BJ) added. From 1 choice of reacting atoms it relaxed 98 poses with the bonds half made, tried to climb from 4 of them to saddles, and drove the bonds from 10 other starts, and found 3 paths, repeats included. 3 of the lowest paths were then tried in DFT. A path, or another reaction altogether, may exist. Beside those counts, a second search from 23 new starts, with another learned potential, offered DFT one further path. Paths that begin after some other reaction were refused. That was so for 1 of the first search's tries, so another reaction may come first. The lowest product was also sought by a second search, from new starts. A further try sought open lines along which to lead the etchant to the bond, but none looked promising in PET-MAD, so DFT followed none.", "zero_point_terms": "They are harmonic, from the vibrations of 10 atoms at and around the reacting bonds, with all the others held.", "warnings": "The optimiser's points go through the program's interface for dynamics, which can warn of a trajectory's energy whenever the search jumps to an unrelated structure. A real change of electronic state at a given structure shows against its single point, and is then listed as a doubt."}, "known_errors": ["Where 17 saddles from the same search were set against experiments, mostly for small molecules on silicon and metals, r²SCAN+rVV10's energy from the gas was off by 0.38 eV on average (70% of their mean size), and too low in 16. Against seven measured activation energies of eliminations from silanes, halodisilanes and germanes in the gas, r²SCAN+rVV10 with zero-point terms was off by 0.18 eV on average (8%), and missed our mark on the changes between like reactions (0.28 eV off, or about 100% of their mean size). On those molecules ωB97M-V (7%) and CCSD(T) (5%) met our marks. The highest step of one atom's removal didn't predict the measured activation energies of eight whole etches of Si and SiO₂, and missed our mark. Three of those, all by halogens or their atoms, had a stage for which no path to a stable product was found, and the other five were off by 0.8 eV on average (about 80%).", "In a random 44 steps with a whole barrier, a harder search from another seed moved that by a mean 0.04 eV (3%), and lowered no highest saddle by over 0.05 eV, but in two it found only a barrier 0.3 or 0.5 eV (5 or 48%) higher. Of eight with a partial or stray path, it lowered one by 1.05 eV (75% of those barriers' mean). Of 11 with no barrier, it gave a saddle in one. ", "Energies are electronic ones, extrapolated to no smearing, with no zero-point, thermal or entropy terms and no spin–orbit coupling. They hold for this slab and coverage, and the slab's size wasn't varied for this case."], "doubts": ["In this step both of the molecule's halves form new bonds. A step in which one atom is taken and the rest escapes as a radical wasn't searched, and may be easier.", "Some of these results are doubtful; see the notes after them."], "reacting_bonds": {"mechanism_searched": "The reacting Ge atom gains I, and the Si atom from which it parts gains I.", "where_the_product's_search_began": "directly", "bonds_to_form": ["Ge72–I76", "Si46–I77"], "bonds_to_break": ["I76–I77", "Ge72–Si46"]}, "outcome": "No path for this step was found, so the barrier is unknown. The search ended thus: “It reacted in another way first.” The product is the lowest that a separate search with the potential found, relaxed by DFT.", "values": [{"quantity": "barrier", "definition": "No path was found.", "eV": null}, {"quantity": "adsorption energy", "definition": "The energy of the adsorbed complex less that of the reactants apart. It's negative where the gas binds, before it reacts. Only places near the reacting sites were searched.", "eV": {"r²SCAN+rVV10": -0.57, "HSE06-D3(BJ)": -0.75, "rev-vdW-DF2": -0.58, "RPBE": 0.14, "ωB97M-V": -0.54, "r²SCAN+rVV10 in VASP": -0.57}, "agreement": "The slab's 4 methods with dispersion agree on the sign, and span 0.21 eV, or 37% of r²SCAN+rVV10's value. RPBE, without dispersion, has the opposite sign to r²SCAN+rVV10.", "zero_point_term_to_add_eV": {"r²SCAN+rVV10": 0.01}}, {"quantity": "reaction energy", "definition": "The energy of the products apart less that of the reactants apart. It's negative where the step releases energy.", "eV": {"r²SCAN+rVV10": -1.2, "HSE06-D3(BJ)": -0.89, "rev-vdW-DF2": -1.01, "RPBE": -1.56, "ωB97M-V": -1.08, "r²SCAN+rVV10 in VASP": -1.19}, "agreement": "The slab's 4 methods with dispersion agree on the sign, and span 0.31 eV, or 26% of r²SCAN+rVV10's value. RPBE, without dispersion, has the same sign as r²SCAN+rVV10.", "zero_point_term_to_add_eV": {"r²SCAN+rVV10": 0.01}}], "states": {"about": "All of these are r²SCAN+rVV10's, unless a key names another method. An atom's number is its place in the cell, and a bonded neighbour is any atom within about 1.3 times the sum of the covalent radii, which at a saddle can be a mere contact. Energies count from the surface before the step, with any arriving gas far away. Bader's charges are left out where their basins were doubtful, and on a slab with covalent bonds between like atoms, where their signs can mislead. Löwdin's are on another scale, and are too positive by the electrons that their orbitals miss, as their mean shows. A slab's gap and edges are those of the whole thin slab at its k-points, surface states and underside included, so they aren't the material's own. Those points omit Γ, so they can overstate even the slab's gap, and serve only to compare states. Where a molecule has no bound empty level, its LUMO is a state of its box. The dipole is the whole cell's, and is positive where its positive end is on top.", "in_order": [{"state": "the surface before the step", "is": "a minimum", "lengths_Å": {"Ge72–Si46": 2.45}, "bonded_neighbours_Å": {"Si46": "Si45 2.36, Si37 2.36, Si43 2.36, Ge72 2.45", "Ge72": "Si46 2.45, I73 2.55, I74 2.55, I75 2.55"}, "loewdin_charges_e": {"Si46": 0.07, "Ge72": 0.29, "mean of all atoms": 0.04}, "gap_eV": {"r²SCAN+rVV10": 1.41, "HSE06-D3(BJ)": 1.84}, "band_edges_from_the_vacuum_eV": {"r²SCAN+rVV10": {"highest_filled": -5.54, "lowest_empty": -4.14}, "HSE06-D3(BJ)": {"highest_filled": -5.79, "lowest_empty": -3.95}}, "dipole_e_Å": -0.32}, {"state": "the arriving gas", "is": "a molecule of I₂", "lengths_Å": {"I76–I77": 2.67}, "bonded_neighbours_Å": {"I76": "I77 2.67", "I77": "I76 2.67"}, "loewdin_charges_e": {"I76": 0.04, "I77": 0.04, "mean of all atoms": 0.04}, "homo_lumo_gap_eV": {"r²SCAN+rVV10": 2.19, "HSE06-D3(BJ)": 2.99}}, {"state": "the adsorbed complex", "is": "a minimum off the path, the lowest that was found with the gas whole, which may lie at another site", "energy_eV": -0.57, "lengths_Å": {"I76–I77": 2.72, "I76–I75": 3.55, "I77–I74": 3.71}, "bonded_neighbours_Å": {"I74": "Ge72 2.56", "I75": "Ge72 2.58", "I76": "I77 2.72", "I77": "I76 2.72"}, "loewdin_charges_e": {"I74": -0.05, "I75": -0.05, "I76": 0.0, "I77": -0.03, "mean of all atoms": 0.04}, "gap_eV": {"r²SCAN+rVV10": 1.33, "HSE06-D3(BJ)": 1.8}, "dipole_e_Å": -0.38}, {"state": "the surface after the step", "is": "a minimum", "lengths_Å": {"Si46–I77": 2.48}, "bonded_neighbours_Å": {"Si46": "Si45 2.34, Si37 2.34, Si43 2.34, I77 2.48", "I77": "Si46 2.48"}, "loewdin_charges_e": {"Si46": 0.19, "I77": -0.12, "mean of all atoms": 0.04}, "gap_eV": {"r²SCAN+rVV10": 1.42, "HSE06-D3(BJ)": 1.85}, "band_edges_from_the_vacuum_eV": {"r²SCAN+rVV10": {"highest_filled": -5.21, "lowest_empty": -3.79}, "HSE06-D3(BJ)": {"highest_filled": -5.46, "lowest_empty": -3.61}}, "dipole_e_Å": -0.11}, {"state": "the leaving gas", "is": "a molecule of GeI₄", "lengths_Å": {"Ge72–I76": 2.51}, "bonded_neighbours_Å": {"Ge72": "I73 2.51, I76 2.51, I74 2.51, I75 2.51", "I76": "Ge72 2.51"}, "loewdin_charges_e": {"Ge72": 0.4, "I76": -0.04, "mean of all atoms": 0.05}, "homo_lumo_gap_eV": {"r²SCAN+rVV10": 2.75, "HSE06-D3(BJ)": 3.45}}]}, "structures": {"about": "Positions in Å of the reacting groups and the atoms that hold them, with the vacuum along +z. The minima and saddles are r²SCAN+rVV10's. The slab is periodic in its plane, so two bonded atoms may be printed a cell apart.", "the surface before the step": "Si37 5.78 5.56 13.82; Si43 1.91 5.56 13.82; Si45 3.84 2.20 13.82; Si46 3.84 4.44 14.57; Ge72 3.85 4.44 17.01; I73 3.84 6.76 18.06; I74 1.84 3.28 18.07; I75 5.85 3.28 18.07", "the surface after the step": "Si37 5.78 5.56 13.77; Si43 1.91 5.56 13.76; Si45 3.85 2.21 13.77; Si46 3.84 4.44 14.47; I77 3.85 4.44 16.96"}, "notes_on_the_results": {"doubts": ["In the adsorbed complex the molecule comes within 2.7 Å of its periodic image, so the values are those of a crowded layer."]}, "run_times": ["relaxations with the learned potential PET-MAD and D3(BJ) (75 atoms): 27 s on 8 vCPUs (Intel Xeon).", "r²SCAN+rVV10 relaxation in our DFT code, with the learned potential PET-MAD choosing the steps, 13 runs (72 to 77 atoms): 32 to 140 s each on 16 vCPUs (AMD EPYC, Intel Xeon, Intel Xeon 6975P-C).", "r²SCAN+rVV10 single point in our DFT code, with a search for lower electronic states, 16 runs (72 to 77 atoms): 50 to 185 s each on 16 vCPUs (AMD EPYC, AMD EPYC 9755, Intel Xeon).", "search for the step's paths with the learned potential PET-MAD and D3(BJ), 2 runs (77 atoms): 2,159 to 2,888 s each on 16 vCPUs (AMD EPYC, Intel Xeon).", "starts for a second search with the learned potential PET-MAD and D3(BJ), 2 runs (77 atoms): 151 to 191 s each on 8 vCPUs (Intel Xeon).", "searches for saddles and their ends with a learned potential, and not DFT, 2 runs (77 atoms): 186 to 218 s each on one shared H100.", "single points on a second search's paths with the learned potential PET-MAD and D3(BJ), 2 runs (77 atoms): 37 to 82 s each on 4 vCPUs (AMD EPYC, Intel Xeon).", "r²SCAN+rVV10 relaxation of a molecule in our DFT code, with the learned potential PET-MAD choosing the steps, 3 runs (2 to 5 atoms): 13 to 33 s each on 8 vCPUs (AMD EPYC, AMD EPYC 9755).", "r²SCAN+rVV10 single point of a molecule in our DFT code, with a search for lower electronic states, 3 runs (2 to 5 atoms): 11 to 55 s each on 8 vCPUs (AMD EPYC, AMD EPYC 9755, Intel Xeon).", "r²SCAN+rVV10 search for saddles and their ends in our DFT code, with the learned potential PET-MAD choosing the steps, 2 runs (77 atoms): 1,273 to 5,303 s each on 16 vCPUs (AMD EPYC, Intel Xeon).", "search for the lowest product with the learned potential PET-MAD and D3(BJ) (77 atoms): 118 s on 16 vCPUs (AMD EPYC).", "first guesses at the step's saddles with the learned potential PET-MAD and D3(BJ) (77 atoms): 209 s on 16 vCPUs (AMD EPYC).", "relaxations with a learned potential, and not DFT (72 atoms): 16 s on one shared H100.", "checks of the proposed structures with the learned potential PET-MAD and D3(BJ) (77 atoms): 28 s on 8 vCPUs (AMD EPYC).", "rev-vdW-DF2 single point of a molecule in our DFT code, with a search for lower electronic states, 2 runs (2 to 5 atoms): 9 to 21 s each on 8 vCPUs (AMD EPYC, AMD EPYC 9755).", "RPBE single point of a molecule in our DFT code, with a search for lower electronic states, 2 runs (2 to 5 atoms): 6 to 13 s each on 8 vCPUs (AMD EPYC, AMD EPYC 9755).", "HSE06-D3(BJ) single point of a molecule in our DFT code, with a search for lower electronic states, 2 runs (2 to 5 atoms): 19 to 60 s each on 8 vCPUs (AMD EPYC 9755).", "ωB97M-V single point of a molecule in our DFT code, with a search for lower electronic states, 2 runs (2 to 5 atoms): 84 to 92 s each on 8 vCPUs (AMD EPYC 9755).", "rev-vdW-DF2 single point in our DFT code, with a search for lower electronic states, 3 runs (72 to 77 atoms): 56 to 99 s each on 16 vCPUs (AMD EPYC 9755, Intel Xeon, Intel Xeon 6975P-C).", "RPBE single point in our DFT code, with a search for lower electronic states, 3 runs (72 to 77 atoms): 31 to 65 s each on 16 vCPUs (AMD EPYC, Intel Xeon, Intel Xeon 6975P-C).", "HSE06-D3(BJ) single point in our DFT code, with a search for lower electronic states, 3 runs (72 to 77 atoms): 185 to 377 s each on 16 vCPUs (AMD EPYC, Intel Xeon).", "ωB97M-V single point in our DFT code, with a search for lower electronic states, 3 runs (72 to 77 atoms): 1,714 to 2,737 s each on 16 vCPUs (AMD EPYC, Intel Xeon).", "r²SCAN+rVV10 force constants by finite differences in our DFT code, 7 runs (72 to 77 atoms): 208 to 731 s each on 16 vCPUs (AMD EPYC, AMD EPYC 9755, Intel Xeon, Intel Xeon 6975P-C).", "r²SCAN+rVV10 force constants by finite differences in our DFT code, 2 runs (2 to 5 atoms): 20 to 137 s each on 8 vCPUs (AMD EPYC, AMD EPYC 9755).", "rev-vdW-DF2 single points on 3 structures in our DFT code, with a search for lower electronic states (77 atoms): 179 s on 16 vCPUs (AMD EPYC).", "RPBE single points on 3 structures in our DFT code, with a search for lower electronic states (77 atoms): 148 s on 16 vCPUs (AMD EPYC).", "HSE06-D3(BJ) single points on 3 structures in our DFT code, with a search for lower electronic states (77 atoms): 1,643 s on 16 vCPUs (Intel Xeon).", "search for open lines to the bond with the learned potential PET-MAD and D3(BJ) (77 atoms): 198 s on 16 vCPUs (Intel Xeon)."]}